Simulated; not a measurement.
{"formula": "Rb2MoAs2O9", "space_group": "P-1", "property": "electric field gradients and quadrupole couplings", "method": {"name": "r²SCAN", "program": "dft", "known_error": "In our tests on 74 crystals, 83 quadrupole couplings of various elements lay typically 10% from the measured ones, and within 25% four times in five, though small ones can be far off."}, "notes": ["The gradients are for atoms at rest. Vzz is the tensor's principal value of largest size. A coupling is the size of eQVzz/h, for the isotope's tabulated quadrupole moment Q (Stone, IAEA, INDC(NDS)-0833, 2021). A site's number counts its element's sites in the structure's order.", "The remaining notes are on the crystal's structure and ground state.", "In a wide-gap oxide of Ti, V, Nb, Ta, Mo or W, the gap in r²SCAN is typically 0 to 15% below the measured edge of absorption, by our tests."], "caution": "Some of these results are doubtful; see the notes after them.", "structure": {"cell": {"a": 7.638, "b": 7.589, "c": 9.003, "alpha": 70.05, "beta": 76.91, "gamma": 88.49}, "sites": [["Rb", "2i", 0.0723, 0.2618, 0.1588], ["Rb", "2i", 0.1888, 0.3249, 0.6252], ["Mo", "2i", 0.4286, 0.7295, 0.7511], ["As", "2i", 0.314, 0.8506, 0.4028], ["As", "2i", 0.329, 0.6694, 0.1383], ["O", "2i", 0.1114, 0.7488, 0.4788], ["O", "2i", 0.1228, 0.7109, 0.1175], ["O", "2i", 0.2734, 0.5417, 0.8378], ["O", "2i", 0.2941, 0.9166, 0.7273], ["O", "2i", 0.3292, 0.0838, 0.3535], ["O", "2i", 0.3486, 0.4492, 0.2611], ["O", "2i", 0.419, 0.8185, 0.2182], ["O", "2i", 0.4578, 0.7379, 0.5219], ["O", "2i", 0.4862, 0.7215, 0.9582]], "relaxed_in": "r²SCAN", "starting_structure": "a calculated one from the Materials Project"}, "values": {"sites": {"Rb1": {"Vzz_1e21_V_per_m2": -4.46, "asymmetry": 0.87, "isotope": "87Rb", "quadrupole_coupling_size_MHz": 14.4, "highest_NQR_line_MHz": 8.06}, "Rb2": {"Vzz_1e21_V_per_m2": -5.1, "asymmetry": 0.44, "isotope": "87Rb", "quadrupole_coupling_size_MHz": 16.5, "highest_NQR_line_MHz": 8.48}, "Mo": {"Vzz_1e21_V_per_m2": 8.06, "asymmetry": 0.98, "isotope": "95Mo", "quadrupole_coupling_size_MHz": 4.29, "highest_NQR_line_MHz": 1.14}, "As1": {"Vzz_1e21_V_per_m2": -13.1, "asymmetry": 0.83, "Vzz_axis": "at 22° to its shortest bond (to O)", "isotope": "75As", "quadrupole_coupling_size_MHz": 98.5, "highest_NQR_line_MHz": 54.6}, "As2": {"Vzz_1e21_V_per_m2": -11.6, "asymmetry": 0.73, "Vzz_axis": "at 17° to its shortest bond (to O)", "isotope": "75As", "quadrupole_coupling_size_MHz": 87.3, "highest_NQR_line_MHz": 47.4}, "O1": {"Vzz_1e21_V_per_m2": 14.1, "asymmetry": 0.08, "isotope": "17O", "quadrupole_coupling_size_MHz": 8.7, "highest_NQR_line_MHz": 2.61}, "O2": {"Vzz_1e21_V_per_m2": 14.4, "asymmetry": 0.12, "isotope": "17O", "quadrupole_coupling_size_MHz": 8.94, "highest_NQR_line_MHz": 2.67}, "O3": {"Vzz_1e21_V_per_m2": 5.09, "asymmetry": 0.28, "isotope": "17O", "quadrupole_coupling_size_MHz": 3.15, "highest_NQR_line_MHz": 0.93}, "O4": {"Vzz_1e21_V_per_m2": 5.83, "asymmetry": 0.39, "isotope": "17O", "quadrupole_coupling_size_MHz": 3.61, "highest_NQR_line_MHz": 1.05}, "O5": {"Vzz_1e21_V_per_m2": 13.6, "asymmetry": 0.09, "isotope": "17O", "quadrupole_coupling_size_MHz": 8.41, "highest_NQR_line_MHz": 2.52}, "O6": {"Vzz_1e21_V_per_m2": 13.1, "asymmetry": 0.18, "isotope": "17O", "quadrupole_coupling_size_MHz": 8.14, "highest_NQR_line_MHz": 2.43}, "O7": {"Vzz_1e21_V_per_m2": 13.8, "asymmetry": 0.72, "isotope": "17O", "quadrupole_coupling_size_MHz": 8.52, "highest_NQR_line_MHz": 2.36}, "O8": {"Vzz_1e21_V_per_m2": 12.1, "asymmetry": 0.37, "isotope": "17O", "quadrupole_coupling_size_MHz": 7.52, "highest_NQR_line_MHz": 2.2}, "O9": {"Vzz_1e21_V_per_m2": 12.6, "asymmetry": 0.36, "isotope": "17O", "quadrupole_coupling_size_MHz": 7.81, "highest_NQR_line_MHz": 2.29}}}, "ground_state": {"method": "r²SCAN", "program": "dft", "energy_above_hull_meV_per_atom": 0, "magnetic_order": "none"}, "notes_on_the_results": {"notes": ["By Löwdin's projections, As1's p orbital along the axis of Vzz holds 0.66 electrons, and the two across it 0.67 each on average; As2's p orbital along the axis of Vzz holds 0.65 electrons, and the two across it 0.67 each on average. These counts move charge from anions to cations, so they compare only between sites with like neighbours, and to about 0.03 electron. In our tests an imbalance of under 0.2 electron followed the gradient poorly.", "Where the asymmetry is near 1, Vzz's sign and axis say little."]}, "run_times": {"this_property": ["r²SCAN single point with electric field gradients (28 atoms, 96 k-points): 19 s on 16 vCPUs (AMD EPYC).", "r²SCAN single point (28 atoms, 96 k-points): 28 s on 16 vCPUs (AMD EPYC).", "Together these used 13 vCPU-minutes."]}}